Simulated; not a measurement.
{"material": "amorphous SiO₂/largely crystalline HfO₂ with an oxide layer of 75% Dy and 25% Nb", "family": "dipole layers between amorphous silica and largely crystalline hafnia", "design": {"dopant": "Dy", "codopant": "Nb", "share": 25}, "added_cations_1e14_per_cm2": {"Dy": 5.44, "Nb": 1.81}, "method": "Learned potentials made this structure. NEP89 quenched the two films, and PET-MAD relaxed them, and then, with every mass set to 25 u, melted the middle of the stack at 5000 K, held it at 3200 K for 4.5 ps, cooled it to 1400 K in 9 ps and then to 100 K, and relaxed it. r²SCAN in our DFT code at 500 eV (PAW, Γ point, dipole correction) then relaxed it for up to 12 steps, towards 0.12 eV/Å. Atoms tagged 0 stayed where the potentials put them, and those tagged 2 moved as one body. The undoped stacks' and crystalline oxides' values were calculated beforehand in our DFT code, with the same PAW files. A threshold shift is the vacuum step of a blank, which is the same stack with a layer of HfO₂, less this stack's. The learned potential is poor for open 4f shells, so it melted Y in place of Dy, and only the DFT relaxation tells the two apart. There Dy is trivalent, with its 4f electrons held in the core, so their levels are left out of the gap.", "check_against_measurements": "This method missed its check: for six elements, differences between mean shifts were 0.32 V off, where 0.25 was allowed and predicting no change gives 0.44. That supports a large change's direction, and not its size. The other quantities are unchecked. Measured with Dy alone, in other stacks: about −0.25 V from a 1 nm cap, of which an unknown share reached the interface (Van Elshocht et al., Journal of Vacuum Science and Technology B 27, 209, 2009). No measured shift was compared for Nb.", "limits": "There is no silicon channel, gate metal or fixed charge, and the layer was put at the interface by hand. The potentials have no explicit long-range electrostatics. PET-MAD's energies favour large dipoles more than r²SCAN's do, so it probably exaggerates differences between layers. The slab's free faces can set its gap. The melt's height is fixed by an assumed volume for each oxide, which the added thickness mostly repeats.", "note": "This is one small glass. Its step scatters from glass to glass by 0.6 to 1.2 V, depending on the layer, so only the mean of many is a prediction. A state's shares are as our DFT code divides it among the atoms, and another division would give other shares.", "caution": "Some of these results are doubtful; see the notes after them.", "zero_of_the_shifts": "The blank only adds HfO₂ to HfO₂, which should shift nothing, yet its vacuum step lies 0.26 ± 0.05 V from that of the stack with no layer, for an unknown cause. So the zero of these shifts is unsure by about that much, and those from the blank were mostly more negative than the measured ones.", "threshold_shift_of_all_cells_V": {"mean": -0.32, "standard_error": 0.066, "cells": 128, "mean_from_the_stack_with_no_layer": -0.056}, "r2SCAN": {"vacuum_step_hafnia_less_silica_eV": -1.863, "slab_gap_eV": 3.477, "highest_filled_state_shares": {"Si": 0.04, "O": 0.95, "Hf": 0.0, "Dy": 0.01, "Nb": 0.0}, "lowest_empty_state_shares": {"Si": 0.01, "O": 0.35, "Hf": 0.06, "Dy": 0.03, "Nb": 0.56}, "threshold_shift_V": 0.258, "largest_force_left_eV_per_angstrom": 0.103, "dopants": {"Dy": {"effective_coordination_number": 5.22, "oxygen_bond_angstrom": 2.278, "share_of_its_oxygens_on_Si": 0.56, "share_of_its_oxygens_on_Hf": 0.52}, "Nb": {"effective_coordination_number": 4.42, "oxygen_bond_angstrom": 1.9, "share_of_its_oxygens_on_Si": 0.33, "share_of_its_oxygens_on_Hf": 0.56}}, "Si_O_Si_bridges": 38, "oxygens_on_one_Si": 20, "O_O_bonds": 0}, "structure_from_the_learned_potentials": {"cell_angstrom": [10.5, 10.5, 30.0], "elements": "Si Si O O Si O O Si O Si Si Si O O O O Si Si O O O O Si O O O O O Si O Si O O O O O Si O Si O Si O O O O O O O O O Si O Si Si Si Si O Si O O O O O Si Si O O O O O O Si O Hf O Hf O O O O O O O O O Hf O Hf Hf O O O O O O Hf Hf O Hf Hf O O O O O O Hf Hf O Hf Hf Hf O O Hf O Hf O O Hf O Hf O O Hf Hf O Hf O O O O O O Hf O O O O Hf O Hf O O O O O Dy Dy O O O O Dy O Dy Nb O O Dy Nb O Dy O O O", "tags": "0110000100011010001011010101101001010110101110000001011100011110110101012221211111212112122112121111211222211121222122222222121122211122112211111111111111111111111111", "positions_angstrom": [[4.136, 7.156, 6.626], [7.642, 10.131, 14.417], [7.579, 1.824, 11.022], [8.192, 3.64, 8.944], [0.783, 10.255, 6.278], [3.46, 0.611, 9.31], [5.888, 6.121, 8.845], [2.817, 6.484, 11.004], [10.328, 5.417, 8.223], [1.398, 2.364, 6.772], [1.23, 7.497, 6.197], [4.145, 0.456, 18.047], [2.578, 6.914, 12.527], [1.045, 3.868, 6.348], [2.138, 3.098, 10.254], [9.166, 0.664, 9.143], [3.33, 0.616, 7.703], [4.938, 7.411, 9.242], [5.862, 5.609, 12.59], [4.761, 0.127, 7.164], [8.05, 9.58, 11.072], [8.118, 5.655, 13.785], [5.347, 4.935, 7.823], [3.179, 0.496, 11.942], [4.253, 4.158, 8.732], [3.518, 9.578, 18.719], [7.31, 9.97, 7.379], [1.472, 6.499, 10.098], [8.981, 8.216, 11.105], [4.71, 5.647, 6.507], [8.391, 3.133, 10.491], [0.608, 2.029, 8.153], [0.932, 1.259, 5.643], [0.819, 0.619, 10.683], [3.703, 7.352, 8.185], [3.524, 4.992, 11.154], [5.804, 9.42, 7.447], [4.596, 2.513, 10.773], [7.409, 5.691, 12.24], [8.168, 1.87, 6.998], [0.022, 1.475, 9.597], [9.794, 10.191, 6.874], [7.856, 7.506, 16.826], [5.608, 0.13, 10.908], [3.794, 1.784, 19.019], [0.265, 6.257, 5.754], [1.03, 7.616, 7.827], [5.348, 8.243, 6.379], [2.071, 10.156, 7.296], [5.714, 8.797, 8.951], [7.937, 3.423, 7.371], [9.982, 2.761, 10.542], [8.584, 0.428, 7.621], [4.192, 0.903, 10.746], [3.61, 3.655, 10.141], [1.489, 7.14, 15.439], [6.418, 3.913, 7.194], [10.377, 4.962, 6.661], [2.784, 7.264, 5.769], [4.107, 7.431, 10.612], [10.243, 8.415, 12.045], [3.951, 0.874, 16.5], [8.034, 4.336, 11.546], [0.256, 6.779, 8.992], [7.099, 0.33, 11.494], [7.915, 7.037, 11.54], [2.973, 2.084, 7.073], [9.549, 7.63, 9.65], [0.846, 8.879, 5.427], [2.18, 7.29, 16.96], [8.918, 4.305, 6.416], [10.257, 1.024, 14.425], [3.52, 0.354, 24.509], [10.14, 7.351, 23.046], [6.006, 2.102, 22.745], [7.542, 5.631, 20.609], [6.004, 5.601, 22.753], [6.257, 2.979, 14.966], [10.128, 3.919, 20.962], [4.593, 3.677, 20.886], [8.098, 5.017, 16.381], [10.146, 1.401, 16.014], [0.754, 9.1, 22.753], [1.171, 0.612, 13.789], [0.752, 5.602, 22.759], [1.84, 8.407, 18.509], [3.374, 3.101, 13.609], [2.227, 2.102, 24.137], [7.553, 0.725, 17.794], [8.768, 3.85, 24.514], [8.729, 2.107, 22.55], [10.189, 7.267, 20.998], [7.502, 0.983, 20.111], [3.482, 2.109, 22.553], [8.31, 9.62, 18.57], [10.139, 3.852, 23.042], [2.706, 2.475, 20.575], [0.657, 5.239, 18.078], [9.459, 6.38, 17.424], [5.961, 2.23, 20.104], [6.004, 9.101, 22.75], [7.47, 3.539, 20.641], [1.159, 10.332, 17.877], [3.48, 9.1, 22.557], [3.518, 3.851, 24.512], [8.726, 5.601, 22.557], [2.226, 5.6, 24.142], [0.508, 5.596, 20.11], [4.061, 3.865, 16.16], [9.146, 8.888, 20.229], [2.226, 9.1, 24.141], [9.209, 2.119, 20.431], [8.768, 0.354, 24.504], [8.767, 7.351, 24.516], [7.475, 9.1, 24.138], [9.91, 0.221, 20.905], [10.143, 0.352, 23.037], [6.327, 3.85, 24.563], [3.477, 5.601, 22.556], [7.477, 2.102, 24.134], [3.517, 7.351, 24.51], [4.892, 0.352, 23.039], [6.329, 0.353, 24.563], [1.077, 3.85, 24.569], [2.372, 4.804, 16.985], [7.475, 5.6, 24.14], [5.978, 5.49, 19.412], [4.423, 2.297, 15.091], [1.08, 0.352, 24.564], [1.077, 7.354, 24.573], [6.327, 7.352, 24.566], [7.212, 8.542, 14.37], [4.986, 0.554, 20.977], [10.347, 7.934, 18.598], [4.889, 3.851, 23.038], [8.729, 9.098, 22.555], [2.204, 4.361, 20.384], [6.392, 2.586, 18.141], [0.755, 2.103, 22.75], [4.89, 7.349, 23.04], [3.801, 5.279, 18.233], [3.939, 5.66, 20.223], [4.764, 7.331, 20.934], [2.275, 5.697, 15.111], [0.973, 1.966, 19.677], [2.215, 6.919, 19.84], [1.75, 8.429, 14.602], [3.94, 5.292, 13.523], [5.685, 9.149, 20.184], [1.715, 2.888, 17.088], [7.478, 7.77, 20.5], [9.827, 2.411, 13.667], [5.63, 6.161, 15.506], [1.605, 9.214, 12.628], [6.936, 0.374, 13.144], [5.865, 4.575, 17.324], [0.582, 1.561, 17.737], [7.275, 0.332, 15.831], [10.438, 6.722, 15.717], [1.549, 2.137, 12.122], [7.284, 6.84, 15.213], [9.239, 10.273, 14.197], [8.257, 3.598, 14.644], [8.958, 5.616, 19.271], [9.231, 1.937, 18.351], [5.706, 0.04, 18.336]]}, "structure_after_r2SCAN": {"cell_angstrom": [10.5, 10.5, 30.0], "elements": "Si Si O O Si O O Si O Si Si Si O O O O Si Si O O O O Si O O O O O Si O Si O O O O O Si O Si O Si O O O O O O O O O Si O Si Si Si Si O Si O O O O O Si Si O O O O O O Si O Hf O Hf O O O O O O O O O Hf O Hf Hf O O O O O O Hf Hf O Hf Hf O O O O O O Hf Hf O Hf Hf Hf O O Hf O Hf O O Hf O Hf O O Hf Hf O Hf O O O O O O Hf O O O O Hf O Hf O O O O O Dy Dy O O O O Dy O Dy Nb O O Dy Nb O Dy O O O", "tags": "0110000100011010001011010101101001010110101110000001011100011110110101012221211111212112122112121111211222211121222122222222121122211122112211111111111111111111111111", "positions_angstrom": [[4.136, 7.156, 6.626], [7.549, 10.159, 14.255], [7.557, 1.835, 10.949], [8.192, 3.64, 8.944], [0.783, 10.255, 6.278], [3.46, 0.611, 9.31], [5.888, 6.121, 8.845], [2.81, 6.5, 10.985], [10.328, 5.417, 8.223], [1.398, 2.364, 6.772], [1.23, 7.497, 6.197], [4.068, 0.514, 17.813], [2.58, 6.929, 12.502], [1.045, 3.868, 6.348], [2.124, 3.107, 10.212], [9.166, 0.664, 9.143], [3.33, 0.616, 7.703], [4.938, 7.411, 9.242], [5.849, 5.623, 12.463], [4.761, 0.127, 7.164], [8.009, 9.598, 10.991], [8.112, 5.786, 13.616], [5.347, 4.935, 7.823], [3.179, 0.565, 11.946], [4.253, 4.158, 8.732], [3.484, 9.608, 18.467], [7.31, 9.97, 7.379], [1.447, 6.516, 10.111], [8.944, 8.241, 11.0], [4.71, 5.647, 6.507], [8.406, 3.124, 10.468], [0.608, 2.029, 8.153], [0.932, 1.259, 5.643], [0.829, 0.599, 10.672], [3.703, 7.352, 8.185], [3.505, 5.01, 11.122], [5.804, 9.42, 7.447], [4.588, 2.542, 10.766], [7.384, 5.737, 12.097], [8.168, 1.87, 6.998], [0.033, 1.456, 9.583], [9.794, 10.191, 6.874], [7.688, 7.539, 16.647], [5.579, 0.146, 10.804], [3.683, 1.843, 18.766], [0.265, 6.257, 5.754], [1.03, 7.616, 7.827], [5.348, 8.243, 6.379], [2.071, 10.156, 7.296], [5.714, 8.797, 8.951], [7.937, 3.423, 7.371], [9.99, 2.739, 10.538], [8.584, 0.428, 7.621], [4.174, 0.943, 10.731], [3.595, 3.669, 10.127], [1.394, 7.21, 15.216], [6.418, 3.913, 7.194], [10.377, 4.962, 6.661], [2.784, 7.264, 5.769], [4.095, 7.452, 10.602], [10.188, 8.419, 11.964], [3.867, 0.917, 16.267], [8.047, 4.312, 11.558], [0.256, 6.779, 8.992], [7.057, 0.347, 11.39], [7.856, 7.05, 11.338], [2.973, 2.084, 7.073], [9.538, 7.67, 9.561], [0.846, 8.879, 5.427], [2.115, 7.334, 16.728], [8.918, 4.305, 6.416], [10.15, 1.027, 14.277], [3.417, 0.458, 24.252], [10.037, 7.455, 22.789], [5.903, 2.206, 22.489], [7.438, 5.738, 20.353], [5.9, 5.705, 22.496], [6.142, 3.054, 14.712], [10.037, 4.028, 20.712], [4.497, 3.767, 20.628], [7.992, 5.084, 16.109], [9.982, 1.363, 15.869], [0.651, 9.204, 22.496], [1.089, 0.636, 13.689], [0.649, 5.706, 22.502], [1.763, 8.474, 18.245], [3.238, 3.146, 13.434], [2.124, 2.206, 23.881], [7.492, 0.836, 17.563], [8.665, 3.954, 24.257], [8.626, 2.211, 22.293], [10.103, 7.364, 20.746], [7.416, 1.091, 19.863], [3.379, 2.213, 22.297], [8.26, 9.733, 18.318], [10.036, 3.956, 22.786], [2.613, 2.564, 20.322], [0.553, 5.284, 17.823], [9.345, 6.447, 17.174], [5.873, 2.323, 19.852], [5.901, 9.205, 22.493], [7.373, 3.647, 20.392], [1.114, 10.412, 17.682], [3.377, 9.204, 22.3], [3.415, 3.955, 24.255], [8.623, 5.705, 22.3], [2.123, 5.704, 23.885], [0.419, 5.692, 19.84], [3.964, 3.929, 15.884], [9.068, 8.982, 19.971], [2.122, 9.204, 23.884], [9.114, 2.234, 20.187], [8.665, 0.458, 24.247], [8.664, 7.455, 24.259], [7.372, 9.204, 23.881], [9.819, 0.321, 20.653], [10.04, 0.456, 22.78], [6.224, 3.954, 24.306], [3.374, 5.705, 22.299], [7.374, 2.206, 23.877], [3.414, 7.455, 24.254], [4.789, 0.456, 22.782], [6.226, 0.457, 24.306], [0.974, 3.954, 24.312], [2.264, 4.844, 16.741], [7.372, 5.704, 23.884], [5.883, 5.588, 19.15], [4.332, 2.319, 14.854], [0.976, 0.456, 24.307], [0.974, 7.458, 24.316], [6.224, 7.456, 24.309], [7.094, 8.584, 14.178], [4.883, 0.653, 20.729], [10.27, 7.992, 18.343], [4.786, 3.955, 22.781], [8.626, 9.202, 22.298], [2.112, 4.443, 20.124], [6.312, 2.687, 17.894], [0.652, 2.207, 22.493], [4.786, 7.453, 22.783], [3.701, 5.307, 17.98], [3.844, 5.749, 19.96], [4.673, 7.421, 20.677], [2.12, 5.732, 14.898], [0.874, 2.068, 19.446], [2.133, 6.991, 19.578], [1.685, 8.518, 14.424], [3.926, 5.323, 13.475], [5.584, 9.243, 19.933], [1.606, 2.921, 16.8], [7.394, 7.876, 20.239], [9.771, 2.437, 13.535], [5.478, 6.211, 15.265], [1.558, 9.304, 12.454], [6.845, 0.437, 13.02], [5.756, 4.648, 17.076], [0.495, 1.624, 17.524], [7.156, 0.38, 15.64], [10.334, 6.841, 15.502], [1.504, 2.216, 12.103], [7.153, 6.884, 15.017], [9.143, 10.278, 14.018], [8.132, 3.674, 14.319], [8.863, 5.716, 19.029], [9.147, 2.072, 18.128], [5.639, 0.158, 18.118]]}, "notes_on_the_results": {"known_limit": "Where our DFT code holds a lanthanide's 4f shell in the core, it uses pslibrary's PAW files with an added f projector. That projector was set by agreement with VASP, so a repeat in VASP isn't wholly independent. "}, "run_times": ["melt and quench of 2 cells with the learned potential PET-MAD, 64 runs (166 atoms): 2,020 to 5,031 s each on 4 vCPUs (AMD EPYC, Intel Xeon).", "r²SCAN relaxation in our DFT code, 128 runs (166 atoms): 117 to 952 s each on 16 vCPUs (AMD EPYC, Intel Xeon).", "HSE06 single point in our DFT code, 4 runs (166 atoms): 514 to 1,185 s each on 16 vCPUs (AMD EPYC, Intel Xeon)."]}